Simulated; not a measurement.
{"material": "amorphous Ga₀.₆La₀.₄O₁.₅ on 4H-SiC", "family": "amorphous insulators on GaN and silicon carbide", "design": {"channel": "4H-SiC", "host": "Ga", "guest": "La", "share": 0.4, "nitrogen": 0}, "what": "one cell of amorphous Ga₀.₆La₀.₄O₁.₅", "formula": "Ga25La17O63", "method": "Quenched from the melt with the learned potential PET-MAD, which also gave the vibrations, and relaxed with its cell in r²SCAN (our DFT code). The gap with vibrations is from one snapshot, so its difference from the gap at rest is noisy. A gap is at Γ. It passes over one filled level for every 20 anions, and up to as many empty ones that are spread over fewer than ten atoms. The optical permittivity is from r²SCAN in VASP.", "check_against_measurements": {"summary": "Barriers for holes were compared with 18 photoemission values from three groups, mostly of simple oxides on GaN. A change of insulator within one group's values was 0.63 eV off, against 1.03 eV for predicting no change, but among the metal oxides alone it was hardly better than predicting no change. Barriers for electrons failed the same check (1.6 eV off, no better than no change), and oxynitrides, the interface's own dipole and the other properties are unchecked.", "properties": {"barrier for holes": {"bar": "missed, with an error in a change of 0.63 eV, where 0.5 was allowed and predicting no change gives 1.03", "least_change_taken_as_resolved": "0.65 eV"}}, "failed": {"barrier for electrons": "an error in a change of 1.63 eV, against a bar of 0.50 and 1.60 for predicting no change"}}, "known_limit": "Against 12 measured cases on GaN and SiC, ten of this method's conduction edges were within about 0.8 eV, as often high as low. MgO's was about 3 eV too low, and that of an oxide of Al and Ti 1.5 eV too high. So a change in the barrier for electrons between insulators was no better than predicting none.", "caveats": ["By our own rule, a cell is partly crystallised if its cations' strongest Bragg peak is over half a perfect crystal's. Glassy ones have 0.15 to 0.4 of it, and some lie between.", "The hybrid's gaps of these glasses can miss those of real films by about 2 eV either way. Silica's is 9.9 eV against a measured 8.9 (Afanas'ev and Stesmans, 2000), and MgO's barriers on GaN are 2.3 eV for holes and 0.1 for electrons, against a measured 1.2 and 2.8 (Supardan and colleagues, 2019)."], "quench_ps": 14.7, "partly_crystallised": false, "density_g_cm3": 5.441, "optical_permittivity_zz": 3.631, "gap_ev": {"r2scan": 3.264, "hse06": 4.31, "dielectric_dependent_pbe0": 5.28, "dielectric_dependent_pbe0_with_vibrations": 5.019}, "cations": {"Ga": {"anions_around": 4.2, "median_bond_angstrom": 1.862}, "La": {"anions_around": 7.176, "median_bond_angstrom": 2.533}}, "largest_force_left_ev_angstrom": 0.044, "structure_from_learned_potential": {"lattice_angstrom": [[11.56, 0.0, 0.0], [0.0, 11.56, 0.0], [0.0, 0.0, 11.56]], "sites_fractional": [["Ga", 0.2404, 0.1803, 0.7106], ["O", 0.6303, 0.4332, 0.6843], ["Ga", 0.4279, 0.6467, 0.816], ["La", 0.0878, 0.9837, 0.4935], ["Ga", 0.7909, 0.0252, 0.7693], ["La", 0.2376, 0.1966, 0.001], ["O", 0.3864, 0.8449, 0.2213], ["Ga", 0.4333, 0.3046, 0.1836], ["La", 0.1953, 0.5844, 0.9832], ["O", 0.1716, 0.8976, 0.6491], ["La", 0.0638, 0.4107, 0.5527], ["O", 0.9167, 0.4908, 0.6732], ["O", 0.4475, 0.4582, 0.23], ["O", 0.6755, 0.1714, 0.0956], ["O", 0.7945, 0.6629, 0.8239], ["O", 0.7185, 0.0248, 0.3222], ["O", 0.6978, 0.2755, 0.5083], ["Ga", 0.9954, 0.1561, 0.7871], ["O", 0.9628, 0.2158, 0.9336], ["O", 0.5078, 0.2078, 0.2819], ["La", 0.9315, 0.515, 0.2637], ["Ga", 0.9324, 0.5801, 0.7991], ["O", 0.5368, 0.5003, 0.4554], ["Ga", 0.9904, 0.3685, 0.9807], ["Ga", 0.5087, 0.3766, 0.9259], ["O", 0.2645, 0.4233, 0.3933], ["La", 0.2517, 0.716, 0.6068], ["O", 0.1073, 0.7668, 0.4532], ["O", 0.9492, 0.0035, 0.772], ["O", 0.1681, 0.7721, 0.044], ["O", 0.2944, 0.0406, 0.1205], ["O", 0.918, 0.1344, 0.4217], ["La", 0.5755, 0.217, 0.6603], ["O", 0.0474, 0.3521, 0.2998], ["Ga", 0.8271, 0.1872, 0.0374], ["O", 0.1468, 0.1352, 0.3387], ["La", 0.1941, 0.74, 0.2581], ["Ga", 0.0059, 0.2011, 0.3042], ["Ga", 0.7328, 0.4641, 0.0914], ["O", 0.2573, 0.3017, 0.8154], ["O", 0.4179, 0.8749, 0.6282], ["O", 0.5432, 0.9768, 0.0203], ["Ga", 0.3997, 0.5065, 0.3785], ["Ga", 0.2259, 0.0194, 0.258], ["O", 0.7293, 0.857, 0.1345], ["Ga", 0.3075, 0.4256, 0.7327], ["O", 0.4376, 0.622, 0.6601], ["O", 0.7884, 0.6128, 0.0881], ["Ga", 0.1861, 0.4013, 0.2365], ["O", 0.5889, 0.2548, 0.8696], ["O", 0.3669, 0.6363, 0.0749], ["O", 0.31, 0.0025, 0.4052], ["O", 0.1284, 0.3617, 0.0585], ["La", 0.8862, 0.9469, 0.2462], ["Ga", 0.4366, 0.9554, 0.4936], ["O", 0.8121, 0.718, 0.5548], ["O", 0.9731, 0.5736, 0.4409], ["O", 0.1405, 0.5525, 0.1977], ["La", 0.3686, 0.8477, 0.0138], ["La", 0.1223, 0.8903, 0.8327], ["La", 0.7624, 0.494, 0.5462], ["O", 0.007, 0.5119, 0.9179], ["O", 0.0009, 0.7273, 0.751], ["O", 0.5869, 0.4786, 0.0272], ["Ga", 0.852, 0.2205, 0.5472], ["Ga", 0.4712, 0.751, 0.3173], ["O", 0.7416, 0.4315, 0.2477], ["O", 0.8406, 0.3584, 0.0411], ["O", 0.7634, 0.102, 0.6338], ["O", 0.1986, 0.5204, 0.6728], ["O", 0.4082, 0.4847, 0.8536], ["Ga", 0.9422, 0.7331, 0.4504], ["O", 0.0995, 0.9214, 0.2682], ["Ga", 0.6061, 0.107, 0.9441], ["Ga", 0.4239, 0.9855, 0.7461], ["O", 0.3567, 0.6624, 0.3845], ["Ga", 0.8484, 0.7582, 0.7032], ["O", 0.2804, 0.2746, 0.2151], ["Ga", 0.505, 0.4883, 0.6097], ["O", 0.3199, 0.9687, 0.8636], ["O", 0.5423, 0.8589, 0.4054], ["O", 0.8621, 0.7225, 0.2961], ["La", 0.7143, 0.2421, 0.315], ["O", 0.3761, 0.1178, 0.6625], ["O", 0.5222, 0.7338, 0.9051], ["La", 0.3274, 0.221, 0.4396], ["O", 0.5407, 0.0737, 0.5012], ["O", 0.1449, 0.1087, 0.8171], ["O", 0.5789, 0.6707, 0.2239], ["O", 0.9071, 0.8981, 0.4462], ["La", 0.7096, 0.9377, 0.5097], ["O", 0.9122, 0.1507, 0.1781], ["O", 0.7459, 0.8767, 0.7329], ["Ga", 0.495, 0.5691, 0.1256], ["O", 0.889, 0.3618, 0.4625], ["O", 0.2804, 0.7112, 0.8305], ["Ga", 0.7355, 0.7125, 0.1989], ["O", 0.178, 0.218, 0.5694], ["O", 0.4173, 0.2935, 0.0273], ["O", 0.7677, 0.0684, 0.922], ["La", 0.6927, 0.8117, 0.932], ["O", 0.5716, 0.0356, 0.7911], ["O", 0.9583, 0.2466, 0.6658], ["La", 0.5494, 0.0081, 0.2159], ["O", 0.4013, 0.3623, 0.6171]]}, "structure_after_r2scan": {"lattice_angstrom": [[11.648, 0.138, -0.335], [0.138, 11.721, -0.049], [-0.335, -0.049, 11.44]], "sites_fractional": [["Ga", 0.2423, 0.1836, 0.709], ["O", 0.6388, 0.424, 0.6845], ["Ga", 0.4274, 0.6387, 0.8249], ["La", 0.0898, 0.9794, 0.4842], ["Ga", 0.8012, 0.0303, 0.7743], ["La", 0.2362, 0.201, 0.0021], ["O", 0.3851, 0.8442, 0.2207], ["Ga", 0.4306, 0.3112, 0.1898], ["La", 0.1873, 0.5888, 0.9725], ["O", 0.161, 0.8864, 0.6454], ["La", 0.0551, 0.4157, 0.5711], ["O", 0.9054, 0.4946, 0.6798], ["O", 0.456, 0.4616, 0.2312], ["O", 0.6767, 0.1877, 0.0905], ["O", 0.7788, 0.6723, 0.8158], ["O", 0.7108, 0.0162, 0.3101], ["O", 0.7007, 0.2733, 0.5054], ["Ga", 0.0044, 0.1577, 0.7938], ["O", 0.9775, 0.2145, 0.9424], ["O", 0.5075, 0.2111, 0.2876], ["La", 0.9299, 0.5144, 0.2717], ["Ga", 0.9123, 0.5829, 0.8098], ["O", 0.5388, 0.5056, 0.4642], ["Ga", 0.9894, 0.3691, 0.9843], ["Ga", 0.5033, 0.3679, 0.9311], ["O", 0.2716, 0.4306, 0.3875], ["La", 0.257, 0.7145, 0.6029], ["O", 0.1092, 0.7613, 0.4418], ["O", 0.9566, 0.0085, 0.7891], ["O", 0.1678, 0.7752, 0.0334], ["O", 0.2923, 0.0443, 0.122], ["O", 0.9187, 0.1359, 0.4237], ["La", 0.581, 0.2146, 0.657], ["O", 0.0499, 0.3512, 0.2984], ["Ga", 0.8289, 0.1903, 0.0363], ["O", 0.1444, 0.1343, 0.3369], ["La", 0.1933, 0.7384, 0.2514], ["Ga", 0.0032, 0.2048, 0.3098], ["Ga", 0.7317, 0.451, 0.0933], ["O", 0.2511, 0.308, 0.811], ["O", 0.4101, 0.8767, 0.6265], ["O", 0.5416, 0.9845, 0.0352], ["Ga", 0.4036, 0.5103, 0.3765], ["Ga", 0.2201, 0.0205, 0.2538], ["O", 0.7546, 0.8419, 0.1016], ["Ga", 0.3104, 0.4229, 0.729], ["O", 0.444, 0.62, 0.6679], ["O", 0.799, 0.5899, 0.0972], ["Ga", 0.1812, 0.4048, 0.232], ["O", 0.5717, 0.2453, 0.8662], ["O", 0.3608, 0.6302, 0.0757], ["O", 0.319, 0.0079, 0.3965], ["O", 0.133, 0.3673, 0.06], ["La", 0.8794, 0.9447, 0.2345], ["Ga", 0.4411, 0.9528, 0.4952], ["O", 0.8147, 0.7306, 0.5488], ["O", 0.9689, 0.5757, 0.4534], ["O", 0.1308, 0.5563, 0.1971], ["La", 0.3695, 0.8403, 0.0141], ["La", 0.1229, 0.8858, 0.8326], ["La", 0.7548, 0.489, 0.5393], ["O", 0.9991, 0.5103, 0.9228], ["O", 0.9932, 0.7239, 0.7723], ["O", 0.5844, 0.4719, 0.029], ["Ga", 0.8546, 0.2224, 0.5492], ["Ga", 0.4786, 0.7496, 0.314], ["O", 0.7458, 0.4196, 0.2504], ["O", 0.8409, 0.3539, 0.034], ["O", 0.7694, 0.1061, 0.6374], ["O", 0.205, 0.525, 0.6683], ["O", 0.4074, 0.4802, 0.8557], ["Ga", 0.9426, 0.7345, 0.4477], ["O", 0.0988, 0.9228, 0.2608], ["Ga", 0.6042, 0.1078, 0.9537], ["Ga", 0.4216, 0.9853, 0.7482], ["O", 0.3651, 0.6656, 0.377], ["Ga", 0.8475, 0.7605, 0.7032], ["O", 0.2812, 0.2782, 0.2191], ["Ga", 0.5085, 0.4859, 0.6184], ["O", 0.3226, 0.9582, 0.8611], ["O", 0.5449, 0.8576, 0.4085], ["O", 0.863, 0.7255, 0.2919], ["La", 0.7167, 0.2343, 0.3067], ["O", 0.3787, 0.1205, 0.6679], ["O", 0.5195, 0.7249, 0.9204], ["La", 0.3178, 0.2273, 0.4373], ["O", 0.5441, 0.0678, 0.5062], ["O", 0.1553, 0.1084, 0.8129], ["O", 0.5851, 0.6762, 0.2146], ["O", 0.9125, 0.9001, 0.4394], ["La", 0.7197, 0.9403, 0.5041], ["O", 0.9074, 0.1495, 0.182], ["O", 0.7553, 0.888, 0.7251], ["Ga", 0.4971, 0.5686, 0.1227], ["O", 0.8895, 0.3614, 0.4636], ["O", 0.2814, 0.7078, 0.829], ["Ga", 0.7419, 0.7088, 0.1801], ["O", 0.1767, 0.2271, 0.5664], ["O", 0.4148, 0.292, 0.0317], ["O", 0.7686, 0.0756, 0.9247], ["La", 0.6726, 0.834, 0.9102], ["O", 0.572, 0.0172, 0.8049], ["O", 0.9612, 0.2491, 0.6732], ["La", 0.5188, 0.0153, 0.2309], ["O", 0.4065, 0.3622, 0.6177]]}, "run_times": ["r²SCAN and HSE06 on the channel's crystal in our DFT code (8 atoms): 8 s on 16 vCPUs (Intel Xeon).", "melt, quench and vibrations of the glass with PET-MAD, 6 runs (105 atoms): 949 to 1,960 s each on 4 vCPUs (AMD EPYC, Intel Xeon).", "r²SCAN relaxation of the glass in our DFT code, 6 runs (105 atoms): 133 to 322 s each on 16 vCPUs (AMD EPYC).", "levels of the glass in our DFT code, once with HSE06 and twice with dielectric-dependent PBE0, 6 runs (105 atoms): 443 to 688 s each on 16 vCPUs (AMD EPYC, Intel Xeon).", "melt and quench of the insulator on the channel with PET-MAD, 10 runs (280 atoms): 864 to 2,661 s each on 16 vCPUs (AMD EPYC, Intel Xeon).", "r²SCAN relaxation of the stack in our DFT code, 10 runs (376 atoms): 173 to 838 s each on 16 vCPUs (Intel Xeon)."]}